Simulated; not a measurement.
{"formula": "C8H4IMnO3", "space_group": "P2_12_12_1", "property": "Bader charges", "method": {"name": "r²SCAN+rVV10, with Bader's analysis of the density", "program": "our DFT code", "known_error": "In our tests on over 100 crystals, our DFT code's and VASP's mean charges of an element differed by 0.01 e in the median, and by about 0.3 e at most, in perchlorates, where our DFT code's match a calculation with all the electrons."}, "notes": ["Sites are numbered by element in the order of the structure's list, and are given only where an element's atoms differ by 0.05 e or more.", "A Bader charge is not an oxidation state: in a salt it's usually smaller, and in an alloy it also counts how the atoms share the space.", "Our own script averages the atoms' charges, and gives any maximum of the density on a bond between two like atoms of a non-metal or metalloid to those atoms.", "The values leave out spin–orbit coupling.", "The remaining notes are on the crystal's structure and ground state.", "In a crystal of molecules, the gap in r²SCAN+rVV10 was typically 35 to 45% narrower than by G₀W₀ in our tests."], "structure": {"cell": {"a": 7.187, "b": 10.553, "c": 11.825}, "sites": [["Mn", "4a", 0.1852, 0.0196, 0.4462], ["H", "4a", 0.0821, 0.1543, 0.648], ["H", "4a", 0.0705, 0.6425, 0.2088], ["H", "4a", 0.0946, 0.2847, 0.4529], ["H", "4a", 0.0918, 0.4316, 0.8918], ["C", "4a", 0.0268, 0.1232, 0.5678], ["C", "4a", 0.033, 0.1924, 0.4651], ["C", "4a", 0.0531, 0.6174, 0.1211], ["C", "4a", 0.0632, 0.5049, 0.9528], ["C", "4a", 0.1127, 0.5031, 0.0693], ["C", "4a", 0.1393, 0.005, 0.0492], ["C", "4a", 0.158, 0.9135, 0.8486], ["C", "4a", 0.2202, 0.8674, 0.3866], ["O", "4a", 0.0266, 0.0178, 0.1178], ["O", "4a", 0.0581, 0.8683, 0.7833], ["O", "4a", 0.2425, 0.7696, 0.3451], ["I", "4a", 0.2433, 0.6435, 0.6482]], "relaxed_in": "r²SCAN+rVV10", "starting_structure": "a measured one from the Crystallography Open Database"}, "values": {"mean_charges_e": {"Mn": 1.04, "H": 0.13, "C": 0.24, "O": -1.23, "I": 0.21}, "charges_of_unlike_sites_e": {"C1": -0.13, "C2": -0.14, "C3": -0.12, "C4": -0.13, "C5": -0.35, "C6": 0.94, "C7": 0.92, "C8": 0.94}, "mean_basin_volumes_Å3": {"Mn": 9.1, "H": 6.3, "C": 10.7, "O": 19.7, "I": 44.6}}, "ground_state": {"method": "r²SCAN+rVV10", "program": "our DFT code", "energy_above_hull_meV_per_atom": 371, "magnetic_order": "none"}, "run_times": {"this_property": ["Our DFT code, r²SCAN+rVV10 single point with Bader charges (68 atoms, 54 k-points): 2.0 min on 16 vCPUs (Intel Xeon)."]}}